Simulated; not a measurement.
{"formula": "Nb2MnPt3", "space_group": "Cmmm", "property": "altermagnetism and spin splitting", "method": {"name": "r²SCAN", "program": "dft", "known_error": "Its classing of a given order agreed with a second analysis for all 137 antiferromagnets in our tests, so it is as sure as the calculated order and structure."}, "notes": ["The values leave out spin–orbit coupling.", "The remaining notes are on the crystal's structure and ground state.", "r²SCAN can give a metal moments that are too large, or that the real one lacks, and can choose the wrong order."], "structure": {"cell": {"a": 3.956, "b": 11.855, "c": 4.007}, "sites": [["Nb", "4i", 0, 0.334, 0], ["Mn", "2a", 0, 0, 0], ["Pt", "2c", 0.5, 0, 0.5], ["Pt", "4j", 0, 0.1655, 0.5]], "relaxed_in": "r²SCAN", "starting_structure": "a calculated one from the Alexandria database"}, "values": {"is_altermagnet": false, "largest_spin_moment_within_a_sphere_μB": 3.61}, "ground_state": {"method": "r²SCAN", "program": "dft", "energy_above_hull_meV_per_atom": 106, "magnetic_order": "antiferromagnetic"}, "notes_on_the_results": {"notes": ["In the calculated order, spins are parallel out to 5.63 Å, and opposed in all of the Mn–Mn pairs at 6.25 Å and in all at 7.42 Å. The real crystal's pattern can be another.", "It isn't an altermagnet, since a translation takes one spin's atoms to the other's, which makes the two spins' bands the same at every k-point. None of the orders that were searched is one."]}}